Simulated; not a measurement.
{"formula": "Y2Ag3AuAl4", "space_group": "P-4m2", "property": "Bader charges", "method": {"name": "r²SCAN, with Bader's analysis of the density", "program": "our DFT code", "known_error": "In our tests on over 100 crystals, our DFT code's and VASP's mean charges of an element differed by 0.01 e in the median, and by about 0.3 e at most, in perchlorates, where our DFT code's match a calculation with all the electrons."}, "notes": ["Sites are numbered by element in the order of the structure's list, and are given only where an element's atoms differ by 0.05 e or more.", "A Bader charge is not an oxidation state: in a salt it's usually smaller, and in an alloy it also counts how the atoms share the space.", "Our own script averages the atoms' charges, and gives any maximum of the density on a bond between two like atoms of a non-metal or metalloid to those atoms.", "Electrons between the atoms, as in an electride, count as an atom's unless the density has a maximum there.", "The values leave out spin–orbit coupling."], "values": {"mean_charges_e": {"Y": 1.72, "Ag": -2.05, "Au": -2.11, "Al": 1.2}, "charges_of_unlike_sites_e": {"Ag1": -1.22, "Ag2": -2.46, "Al1": 1.11, "Al2": 1.11, "Al3": 1.3}, "mean_basin_volumes_Å3": {"Y": 17.1, "Ag": 29.1, "Au": 29.7, "Al": 11.6}}, "structure": {"cell": {"a": 4.289, "c": 10.717}, "sites": [["Y", "2g", 0, 0.5, 0.2488], ["Ag", "1a", 0, 0, 0], ["Ag", "2g", 0, 0.5, 0.6363], ["Au", "1b", 0.5, 0.5, 0], ["Al", "1c", 0.5, 0.5, 0.5], ["Al", "1d", 0, 0, 0.5], ["Al", "2g", 0, 0.5, 0.8679]], "relaxed_in": "r²SCAN", "starting_structure": "a calculated one from the Alexandria database"}, "ground_state": {"method": "r²SCAN", "program": "our DFT code", "energy_above_hull_meV_per_atom": 66, "magnetic_order": "none"}, "run_times": {"this_property": ["Our DFT code, r²SCAN single point with Bader charges (10 atoms, 432 k-points): 22 s on 4 vCPUs (AMD EPYC)."]}}